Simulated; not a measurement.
{"formula": "C8H14K2O12", "space_group": "P2_1/c", "property": "effective masses", "method": {"name": "r²SCAN+rVV10 without spin–orbit coupling or phonons, as the bare bands' conductivity masses, averaged over each edge's carriers at 300 K", "program": "The DFT code and BoltzTraP2 26.3.1"}, "notes": ["A carrier's mass is the harmonic mean over directions.", "The distance to the next band is the least at one k-point, among the states within 0.1 eV of the edge.", "A density-of-states mass gives the effective density of states at 300 K, and can lie under the conductivity mass where a band isn't parabolic.", "Values are capped at 50 mₑ. A heavier mass is only rough, and the interpolation's noise can make it far too light.", "Coordinates of k are in the reciprocal axes of the conventional cell.", "The remaining notes are on the crystal's structure and ground state.", "The gap in r²SCAN+rVV10 is typically 20 to 30% too narrow, by our tests."], "caution": "Some of these results are doubtful; see the notes after them.", "structure": {"cell": {"a": 8.301, "b": 13.498, "c": 6.303, "beta": 103.44}, "sites": [["K", "4e", 0.0398, 0.1494, 0.3837], ["H", "4e", 0.0261, 0.0823, 0.8543], ["H", "4e", 0.1539, 0.5612, 0.7764], ["H", "4e", 0.2497, 0.6886, 0.582], ["H", "4e", 0.2608, 0.7251, 0.9285], ["H", "4e", 0.265, 0.5156, 0.4862], ["H", "4e", 0.4141, 0.2287, 0.524], ["H", "4e", 0.4153, 0.5577, 0.2205], ["C", "4e", 0.3275, 0.137, 0.0096], ["C", "4e", 0.3742, 0.0303, 0.9966], ["C", "4e", 0.4749, 0.0034, 0.8231], ["C", "4e", 0.4988, 0.5867, 0.8255], ["O", "4e", 0.0384, 0.5433, 0.7658], ["O", "4e", 0.182, 0.7287, 0.4672], ["O", "4e", 0.1866, 0.1647, 0.013], ["O", "4e", 0.3545, 0.6158, 0.8238], ["O", "4e", 0.3714, 0.1234, 0.5545], ["O", "4e", 0.4513, 0.198, 0.0192]], "relaxed_in": "r²SCAN+rVV10", "starting_structure": "a measured one from the Crystallography Open Database"}, "values": {"electron_mass_mₑ": 23, "electron_masses_by_direction_mₑ": {"along c": 9.6, "along b": 46, "normal to the bc plane": "over 50"}, "electron_density_of_states_mass_mₑ": 17, "effective_density_of_conduction_states_at_300_K_per_cm3": 1.8e+21, "conduction_bottom_at": "near k = (0.2, 0, −0.47)", "distance_to_the_next_conduction_band_eV": 0.0, "hole_mass_mₑ": 8.9, "hole_masses_by_direction_mₑ": {"along b": 4.2, "along c": 10, "normal to the bc plane": "over 50"}, "hole_density_of_states_mass_mₑ": 8.6, "effective_density_of_valence_states_at_300_K_per_cm3": 6.3e+20, "valence_top_at": "zone-boundary point k = (0.5, 0, 0)", "distance_to_the_next_valence_band_eV": 0.0}, "ground_state": {"method": "r²SCAN+rVV10", "program": "dft", "energy_above_hull_meV_per_atom": 100, "magnetic_order": "none"}, "notes_on_the_results": {"notes": ["Electrons, whose edge lies at a point near k = (0.2, 0, −0.47): 9.57 mₑ along c, 46.4 along b and 200 normal to the bc plane, with a harmonic mean of 22.9. Their density-of-states mass, with all bands and valleys, is 17.1 mₑ. At the edge's own wavevector, the next band lies 0.02 eV higher. Among the states within 0.1 eV of the edge, that vertical distance falls to zero.", "Holes, whose edge lies at the zone-boundary point k = (0.5, 0, 0): 4.25 mₑ along b, 10.5 along c and 150 normal to the bc plane, with a harmonic mean of 8.90. Their density-of-states mass, with all bands and valleys, is 8.61 mₑ. At the edge's own wavevector, the next band lies 0.17 eV lower. Among the states within 0.1 eV of the edge, that vertical distance falls to zero.", "A check of the slopes at some points suggests that the interpolation makes the holes about 9% too heavy."], "on_the_method": {"known_error": "We have no test on bands as narrow as its electrons' and holes', whose masses depend strongly on the functional, and whose real carriers often hop as small polarons."}}, "run_times": {"this_property": ["r²SCAN+rVV10 single point with band energies, 6 runs (72 atoms, 20 k-points): from 12 s (bands at 1 k-point) to 2.1 min (bands at 320 k-points) on 16 vCPUs (AMD EPYC), summing to 6.4 min.", "BoltzTraP2, band interpolation and Boltzmann transport (72 atoms, 13 bands, 420 irreducible k-points): 6 s on 4 vCPUs (AMD EPYC).", "Together these used 1.7 vCPU-hours."]}}